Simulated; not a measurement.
{"film": "amorphous In–Ga oxide (In:Ga = 3:1)", "defect": "an oxygen vacancy", "method": "Plane-wave PAW DFT in VASP 6.6.1, with the potentials In_d, Ga_d_GW, Zn, O and H, at 450 eV, in a periodic amorphous cell of about 72 metal atoms, made self-consistent at the one k-point (¼, ¼, ¼). Each run begins with a rough one in PBEsol, which in a charged cell gives a BRMIX warning, as it starts from neutral atoms. Every run is a single point at a structure that r²SCAN relaxed in our DFT code, in a cell that a learned potential had quenched. A defect's structure is a minimum from a search about one site. It needn't be the lowest there, nor its charge the stable one. The cell has one defect for about 100 O, and a uniform background cancels any charge. Its O are matched to the perfect film's by the least movement, which also names any vacant site, and a distance from the defect is from the nearest of that site and its H. r²SCAN and LAK are meta-GGAs, and HSE06 is a screened hybrid. A quadrupole coupling, as NMR sees it, is C_Q = eQV_zz/h, where V_zz is the largest principal value in size of the electric field gradient at the nucleus, with the atoms at rest and no spin. η is that tensor's asymmetry, from 0 to 1, and near 1 the sign of C_Q means little. Q is 2.85783 for ²H, −25.58 for ¹⁷O, 772 for ¹¹⁵In, 107 for ⁷¹Ga and 122 for ⁶⁷Zn, in mb (Pyykkö, Mol. Phys. 116, 1328, 2018), the last good to 8%. The cores are frozen, so their polarisation is left out. The atoms described are any H, any hydroxyl's O, the nearest metal to any H on metal and, where electrons are trapped, the nearby metal or pair of metals whose spheres gain most s electrons in r²SCAN. Beside an H, those must also match the metals that hold the electrons in our DFT code. If that leaves no O or no metal, the most changed one is added, which is that within 4 Å whose 1s level the defect moves most, up or down. In, Ga and Zn count as bonded to O within 2.65, 2.35 and 2.5 Å, and to H within 2.45, 2.2 and 2.25, and H to O within 1.3.", "film's_making": "The film is modelled by 8 cubic, periodic and stoichiometric cells of 180 atoms, with no surface and no hydrogen of their own. A learned potential cooled each from a melt, at 10 K/ps from 1,900 to 700 K, at no pressure. r²SCAN relaxed the cells to zero pressure, though a cube keeps a shear stress of about 1 GPa, and aged them: it put a vacancy (neutral, and +2) or a proton at each O, or a hydride beside each metal atom, relaxed, undid that and relaxed again, and kept any form that was over 0.04 eV lower with no O–O or metal–metal bond. A wider search can still find lower ones. A sputtered or ALD film isn't made so, and its structure may differ.", "known_errors": "Against PySCF's r²SCAN with all electrons in 11 small molecules, the gradients at In, Ga and Zn were on average 10 to 12% too small with the usual potentials, and 2 to 4% with semicore ones, which free the next s and p shells. With either they were about 4% too small at O, and 3% too large at H. In four cells of amorphous InGaZnO₄, semicore potentials raised In's by 10%, Ga's by 9% and Zn's by 4%. No value here is corrected for that. In five defects' cells with the usual potentials, a cutoff of 600 eV or four k-points moved an element's in r²SCAN by under 1% on average. No larger cell was tried, and no second code has repeated a film.", "lab_check": "Against seven measured couplings of Zn, Ga and O in crystalline oxides and hydroxides, r²SCAN's median miss was 20%, which misses our bar of 15%, LAK's 20% and HSE06's 18%. r²SCAN's were 20 to 26% too small at three Ga, 43% at the one Zn, and up to 17% too large at three O. With semicore potentials, which we tried afterwards, its median miss was 18%. We found none at In or H, or in a film.", "series": "Quadrupole couplings: oxygen vacancies in amorphous In–Ga oxide (In:Ga = 3:1)", "cell": {"name": "cell 7, site 162", "atoms_with_no_defect": "In54 Ga18 O108", "side_Å": 13.26, "film's_density_g/cm³": 6.51}, "charge": "0", "metals_about_the_vacant_site_in_the_perfect_film": "In3Ga", "atoms_within_4_Å_of_the_defect_or_described_below,_by_their_numbers_in_this_cell,_xyz_in_Å": "the vacant site: 0.00 0.00 0.00; In 25: -0.60 -1.21 0.61; In 26: 0.37 1.63 1.67; Ga 58: 0.43 -0.12 -2.50; In 48: 2.41 -0.88 0.05; O 108: 1.30 -1.52 -1.67; O 77: 0.19 2.59 -0.30; In 24: -1.83 1.96 -0.64; O 130: -1.20 0.93 -2.35; O 123: 1.30 -2.08 1.40; O 139: 2.27 0.58 1.64; O 147: -0.11 -0.15 2.91; O 178: -1.92 -1.66 -1.64; O 83: -1.80 1.98 1.50; O 170: -2.62 -1.39 1.45; O 164: 1.54 1.34 -2.64; O 103: -0.99 -3.41 0.21; O 112: -3.63 0.74 -0.07; Ga 64: 1.31 3.12 -1.69; In 16: 1.77 -1.14 3.30; In 11: -3.26 0.60 2.14", "about_this_form": ["In r²SCAN this form's highest filled level lies over the conduction edge or within 0.3 eV of it, so in a larger cell the band may take its electrons.", "The film doesn't go back once this defect is undone, so its changes include a lasting rearrangement."], "nuclei": [{"nucleus": "¹⁷O of atom 108", "is": "the most changed O within 4 Å", "neighbours_(and_how_many_O_each_metal_has)": "Ga at 1.85 Å (4 O), In at 2.14 Å (5 O), In at 2.18 Å (5 O)", "from_the_defect_Å": 2.61, "in_the_perfect_film": "Ga at 1.90 Å (6 O), In at 2.11 Å (5 O), In at 2.18 Å (6 O)", "moved_from_there_Å": 0.2, "in_the_perfect_film_in_r²SCAN": {"C_Q_MHz": 4.51, "η": 0.55}, "C_Q_MHz": {"r²SCAN": 4.96, "LAK": 4.64, "HSE06": 5.17}, "η": {"r²SCAN": 0.39, "LAK": 0.41, "HSE06": 0.36}}, {"nucleus": "¹¹⁵In of atom 25", "is": "a metal with a share of the trapped electrons", "neighbours": "O at 2.19, 2.24, 2.27, 2.58 and 2.64 Å; nearest metal In at 3.08 Å", "from_the_defect_Å": 1.48, "in_the_perfect_film": "O at 2.09, 2.14, 2.14, 2.21, 2.24 and 2.33 Å; nearest metal In at 3.02 Å", "moved_from_there_Å": 0.8, "s_electrons_gained_in_r²SCAN": 0.19, "in_the_perfect_film_in_r²SCAN": {"C_Q_MHz": 185, "η": 0.95}, "C_Q_MHz": {"r²SCAN": 233, "LAK": 242, "HSE06": 246}, "η": {"r²SCAN": 0.5, "LAK": 0.57, "HSE06": 0.53}}], "other_atoms_within_4_Å": {"columns": "the atom (and its neighbours), its distance from the defect in Å, C_Q in MHz in the perfect film in r²SCAN, the same here in r²SCAN, LAK and HSE06, and η here in r²SCAN", "rows": ["In 26 (5 O, was 6 O) 2.37 234 212 208 223 0.55", "Ga 58 (4 O, was 6 O) 2.54 -11.7 27.1 27.2 27.7 0.26", "In 48 (5 O, was 6 O) 2.57 -229 216 213 225 0.80", "O 77 (In2Ga, was In3Ga) 2.62 -2.15 -3.13 -2.96 -3.31 0.97", "In 24 (5 O) 2.76 195 -139 -137 -145 0.98", "O 130 (In3Ga) 2.80 3.26 -2.80 -2.74 -2.83 0.93", "O 123 (In4, was In3) 2.83 3.22 2.44 2.33 2.62 0.67", "O 139 (In4) 2.86 2.42 3.04 2.80 3.16 0.26", "O 147 (In4) 2.91 -2.31 -3.91 -3.60 -4.14 0.83", "O 178 (In4, was In3Ga) 3.02 2.23 -2.14 -2.11 2.32 0.95", "O 83 (In4) 3.07 2.78 2.74 2.56 2.92 0.52", "O 170 (In4) 3.30 -1.87 1.51 1.38 -1.60 0.84", "O 164 (InGa2) 3.34 5.06 5.72 5.43 5.87 0.07", "O 103 (In4) 3.56 -1.45 1.15 1.02 1.29 0.85", "O 112 (In4) 3.71 1.45 1.99 1.89 2.13 0.91", "Ga 64 (5 O, was 4 O) 3.78 14.4 20.9 21.4 21.7 0.47", "In 16 (6 O) 3.91 -223 -164 163 -172 0.99", "In 11 (6 O) 3.94 -169 174 171 183 0.89"]}, "run_times": ["r²SCAN ground state, with core levels and field gradients, in VASP, 2 runs (179 to 180 atoms): 654 to 897 s each on 16 vCPUs (AMD EPYC, Intel Xeon).", "LAK ground state, with core levels and field gradients, in VASP (179 atoms): 577 s on 16 vCPUs (AMD EPYC).", "HSE06 ground state, with core levels and field gradients, in VASP (179 atoms): 2,310 s on 16 vCPUs (Intel Xeon)."]}